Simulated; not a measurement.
{"formula": "NaCaPuCl6", "space_group": "P-31c", "property": "magnetic ground state among collinear orders", "method": {"name": "r²SCAN+rVV10", "program": "dft", "known_error": "On compounds of Ce, Yb and the actinides in our tests, it told rightly whether a magnet has a net moment or is an antiferromagnet in 29 of 41, and gave moments to 30 of 43 that have no magnetic order."}, "notes": ["The moments are spins alone, and a site's is that within a sphere whose radius is about 0.4 of its atom's shortest bond.", "The values with spin–orbit coupling rest on a further run, with no atom moved and the spins started along c. All the others leave it out. A small change in an actinide's spin doesn't show that the coupling matters little.", "A partly filled 5f shell has several states in r²SCAN, and a calculation can end in one that is up to 0.1 eV per atom above the lowest, with another gap and another ranking of the magnetic orders.", "The moments on plutonium are the spins alone, without the orbital moment, which opposes the spin and is usually as large or larger. The real moments on plutonium, and their order, may be quite different, or they may vanish. With five 5f electrons plutonium's real moment is about 1 μB at most, and with six it is zero, so a larger spin here doesn't mean a larger real moment.", "r²SCAN puts the filled 5f levels of plutonium too high and the empty ones too low, so the real gap may be much wider than r²SCAN's, as it was by 1.5 to 2 eV in our tests of three dioxides.", "With spin–orbit coupling a gap in r²SCAN+rVV10 is usually too narrow, so it needn't be nearer the real one than the gap without."], "caution": "Some of these results are doubtful; see the notes after them.", "structure": {"cell": {"a": 6.993, "c": 11.846}, "sites": [["Na", "2b", 0, 0, 0], ["Ca", "2c", "1/3", "2/3", 0.25], ["Pu", "2d", "2/3", "1/3", 0.25], ["Cl", "12i", -0.0002, 0.3437, 0.626]], "relaxed_in": "r²SCAN+rVV10", "starting_structure": "a calculated one from the Alexandria database"}, "values": {"magnetic_order": "ferromagnetic", "kind_of_order_is_decided_in_this_method": false, "net_moment_μB_per_formula_unit": 5.0, "magnetisation_T": 0.23, "site_moments_μB": {"Pu": 4.71}, "with_spin_orbit": {"sizes_of_spin_moments_μB": {"Pu": 4.55}, "net_spin_moment_μB_per_formula_unit": 4.86}, "without_it_on_the_same_k_points": {"sizes_of_spin_moments_μB": {"Pu": 4.71}, "net_spin_moment_μB_per_formula_unit": 5.0}, "list_of_orders_from_another_structure_or_filling": [{"order": "parallel spins", "energy_meV_per_magnetic_atom": 0}, {"order": "spins opposed in all of the Pu–Pu pairs at 6.97 Å and 1/3 at 7.17 Å", "energy_meV_per_magnetic_atom": 0.0}, {"order": "spins opposed in all of the Pu–Pu pairs at 6.97 Å and 2/3 at 7.17 Å", "energy_meV_per_magnetic_atom": 0.0}, {"order": "spins opposed in half of the Pu–Pu pairs at 6.97 Å and half at 7.17 Å", "energy_meV_per_magnetic_atom": 0.1}]}, "ground_state": {"method": "r²SCAN+rVV10", "program": "dft", "energy_above_hull_meV_per_atom": 42}, "notes_on_the_results": {"notes": ["By their coarse meshes of k-points, the list's energies can be several meV off.", "The runs in the list of orders had another structure, spin state or filling of the orbitals than the ground state, so their energies don't measure the coupling of its spins.", "The lowest orders that were compared lie within 1 meV per magnetic atom of each other, so in this method the crystal would order only below about 10 K, if at all, unless other pairs of spins couple more strongly.", "The magnetic order is undecided, since the lowest states are too close to rank with confidence. One of them has opposed spins and no net moment, and the values are for another.", "This is the lowest state found from 14 collinear starts. The list's distances and energies, per Pu, are from rougher runs with fewer k-points, on one structure close to the final one. With the two compared states relaxed and with the full k-points, the best other state lies within 0.1 meV per Pu of it. The list leaves out further states, from +0.6 up.", "Parallel spins gain 280 meV per Pu on leaving the crystal's symmetry, under which the electrons share a degenerate level's orbitals equally. That comes from filling some of those orbitals rather than others, together with the distortion, and mostly from the filling if the atoms hardly move.", "Spin–orbit coupling, which the search of orders leaves out, splits an f shell's levels by itself, so the real crystal may gain nothing by distorting.", "A distortion to a lower symmetry strains the crystal by up to 0.5% and shifts atoms by up to 0.01 Å, which is averaged out in the structure that is given."]}}